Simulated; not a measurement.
{"material": "amorphous In₇₄Zn₂₆ oxide", "nominal_atomic_percent": {"In": 31.22, "O": 57.81, "Zn": 10.97}, "how_its_cells_were_made": "The learned potential PET-MAD-S 1.6 cooled 6 melts of about 100 atoms (starting temperature 3100 to 3700 K) at 69 to 250 K/ps, with its pressure corrected to DFT's, to 45% of their starting temperature, and then to 300 K in a few ps. VASP, in r²SCAN+rVV10 without spin, then relaxed each glass's atoms and volume at 0 K. Springs kept the hot anions from pairing. So fast a quench leaves more disorder than a real glass has, and the composition may really crystallise or unmix.", "cell": "Number 1 of 6. One cell's values scatter about the glass's.", "atoms_in_the_cell": {"In": 32, "O": 59, "Zn": 11}, "structure": {"method": "A learned potential's quench, last relaxed in r²SCAN+rVV10 by our DFT code.", "cubic_cell_side_angstrom": 11.022, "positions_angstrom": {"In": [[10.79, 8.5, 5.4], [9.23, 5.01, 3.28], [5.88, 4.18, 8.01], [7.6, 10.11, 4.37], [3.45, 7.04, 9.02], [3.17, 1.22, 8.88], [2.08, 0.71, 0.98], [10.86, 3.43, 6.34], [1.78, 3.43, 3.72], [3.71, 10.75, 3.74], [5.23, 1.52, 5.86], [10.77, 0.4, 3.59], [3.94, 6.01, 1.4], [10.55, 2.97, 0.77], [2.19, 4.02, 10.09], [7.25, 4.48, 0.39], [2.54, 9.34, 6.81], [7.44, 2.01, 2.66], [2.82, 3.94, 7.02], [5.59, 4.67, 4.68], [2.94, 7.23, 4.23], [9.38, 10.8, 0.34], [6.63, 7.26, 10.08], [8.02, 1.82, 8.75], [5.88, 7.4, 6.8], [4.39, 3.02, 2.17], [0.06, 1.13, 8.78], [6.41, 9.85, 1.04], [8.87, 6.07, 6.24], [5.64, 9.99, 8.71], [0.82, 9.1, 9.76], [6.19, 7.39, 3.59]], "O": [[9.64, 6.42, 1.75], [7.38, 8.81, 2.65], [9.68, 6.81, 4.43], [10.09, 10.31, 9.38], [0.22, 4.15, 2.53], [8.65, 3.55, 1.74], [3.29, 1.35, 5.09], [1.43, 2.31, 7.46], [6.79, 3.3, 9.64], [5.95, 6.06, 0.68], [4.55, 0.35, 7.56], [2.69, 1.98, 2.49], [1.61, 7.11, 2.54], [7.07, 8.28, 5.32], [1.92, 9.75, 0.34], [5.8, 0.03, 4.52], [7.74, 0.35, 1.49], [9.78, 7.81, 7.07], [5.32, 6.13, 8.67], [8.59, 1.1, 4.19], [3.5, 9.13, 4.97], [4.36, 7.64, 2.59], [1.5, 7.39, 5.75], [0.8, 10.28, 5.97], [9.53, 1.83, 10.23], [2.19, 5.38, 8.42], [2.95, 7.18, 10.99], [4.75, 6.55, 5.18], [1.74, 8.03, 8.28], [6.92, 2.27, 6.96], [6.8, 0.41, 9.68], [7.08, 5.5, 3.45], [3.43, 4.19, 0.65], [1.53, 4.45, 5.52], [10.42, 7.54, 9.74], [7.1, 8.45, 8.28], [10.3, 9.13, 1.33], [8.25, 5.82, 10.13], [1.64, 10.52, 2.97], [3.82, 3.23, 8.79], [1.31, 2.07, 10.4], [3.7, 4.68, 3.34], [10.36, 5.13, 7.58], [9.65, 1.9, 7.35], [0.29, 4.75, 10.83], [0.41, 2.04, 4.7], [4.51, 10.36, 1.85], [5.85, 2.72, 3.89], [6.93, 5.46, 6.59], [9.69, 9.67, 4.09], [1.74, 10.77, 8.56], [7.96, 8.89, 10.86], [4.33, 8.54, 7.74], [9.16, 4.05, 5.2], [10.81, 1.02, 1.55], [5.22, 8.91, 10.51], [4.72, 3.67, 6.3], [3.91, 1.02, 10.79], [6.12, 2.77, 1.13]], "Zn": [[9.32, 7.59, 0.3], [3.67, 8.9, 0.77], [1.09, 8.9, 2.01], [5.65, 1.76, 10.56], [9.04, 8.69, 8.65], [8.37, 2.29, 5.69], [10.1, 5.6, 9.49], [0.53, 5.87, 1.54], [9.3, 8.11, 2.82], [0.76, 6.54, 7.41], [1.61, 0.98, 5.9]]}}, "density": {"method": "The volume that VASP's r²SCAN+rVV10 gave after the learned potential's quench.", "known_error": "It was 4% from the measured density (root mean square) in 45 oxide glasses and dense films.", "g_per_cm3": 6.62}, "thermal_conductivity": {"method": "Calculated by the harmonic theory of Allen and Feldman, in r²SCAN+rVV10 without spin, by our plane-wave PAW DFT code. That relaxed the cell's atoms again at its volume, to 0.003 eV/Å, and found its force constants by perturbation theory, at 500 eV and Γ. They were interpolated to 4×4×4 wavevectors, with the long-ranged forces of the Born charges. A mode's diffusivity sums its couplings to the others by the heat flux, and we gave that sum's delta function a Gaussian's standard deviation of 0.93 meV, which is four spacings of the lower half of the modes. The modes have Bose–Einstein statistics, and the structure is frozen at every temperature. Anharmonicity, the long free paths of sound waves, any electrons' heat and a film's interfaces are left out.", "known_error": "It usually reads low, and it failed its check on films. For about 55 bulk oxide glasses at room temperature, it gave a median 0.8 of the measured value, and 0.65 to 1.1 for eight in ten. About a quarter of those were measured as diffusivities, which we multiplied by our own heat capacities. For 19 oxide and nitride films the median was 0.8 too, but that range was 0.5 to 1.6, and it predicted the changes between one laboratory's films no better than assuming none. In–Zn and In–Ga–Zn oxides read 0.45 to 0.75, and no oxide of Hf or Zr could be checked. Other temperatures are nearly unchecked, and the cold values can be much lower still, as Si₃N₄'s was at 100 K.", "at_300_k_w_per_m_k": 0.836, "along_x_y_and_z_at_300_k_w_per_m_k": [0.842, 0.822, 0.844], "by_temperature_w_per_m_k": {"100 K": 0.494, "150 K": 0.636, "200 K": 0.73, "250 K": 0.793, "300 K": 0.836, "400 K": 0.887, "500 K": 0.914, "600 K": 0.93}}, "dielectric_response": {"method": "Perturbation theory in r²SCAN+rVV10 by our DFT code, on a shifted 2×2×2 mesh, with the ions' part from the harmonic modes at Γ. One soft mode can dominate that part in a cell.", "known_error": "These weren't themselves checked against measurements. In 356 oxide cells both constants were a median 2% above those of a method in VASP, whose static constant erred by about 25% against measured oxides. That one was 1.6 to 1.8 times too high for five of nine films with much La or Zr, and only 0.4 to 0.6 of the four highest measured constants, those of Nb₂O₅, SrTa₂O₆, LaLuO₃ and a bismuth borate.", "electronic_dielectric_constant": 4.55, "static_dielectric_constant": 16.0, "mean_born_charges_e": {"In": 3.22, "O": -2.15, "Zn": 2.15}}, "notes_on_the_results": {"remarks": ["2 of the 6 melts showed Bragg peaks at first, and ended amorphous only when cooled again, faster."]}, "run_times": ["r²SCAN+rVV10 relaxation, perturbation theory with a field and Allen–Feldman sums in our DFT code (102 atoms): 882 s on 16 vCPUs (AMD EPYC)."]}